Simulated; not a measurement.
{"formula": "MgSn3", "space_group": "Pm-3m", "property": "Bader charges", "method": {"name": "r²SCAN, with Bader's analysis of the density", "program": "our DFT code", "known_error": "In our tests on over 100 crystals, our DFT code's and VASP's mean charges of an element differed by 0.01 e in the median, and by about 0.3 e at most, in perchlorates, where our DFT code's match a calculation with all the electrons."}, "notes": ["A Bader charge is not an oxidation state: in a salt it's usually smaller, and in an alloy it also counts how the atoms share the space.", "Our own script averages the atoms' charges, and gives any maximum of the density on a bond between two like atoms of a non-metal or metalloid to those atoms.", "Electrons between the atoms, as in an electride, count as an atom's unless the density has a maximum there.", "The values leave out spin–orbit coupling.", "The remaining notes are on the crystal's structure and ground state.", "r²SCAN puts grey tin, the reference for Sn, about 0.1 eV per atom too far below white tin, the metal (against the real difference in Mehl et al., arXiv:2010.07168). So a metal's formation energy can be about 0.1 eV too high for each Sn atom, as our fit to measured intermetallics also finds, with a wide scatter. That changes its energy above the hull only where elemental Sn is a competing phase."], "structure": {"cell": {"a": 4.672}, "sites": [["Mg", "1a", 0, 0, 0], ["Sn", "3c", 0, 0.5, 0.5]], "relaxed_in": "r²SCAN", "starting_structure": "a calculated one from the Materials Project"}, "values": {"mean_charges_e": {"Mg": 1.45, "Sn": -0.48}, "mean_basin_volumes_Å3": {"Mg": 8.6, "Sn": 31.1}}, "ground_state": {"method": "r²SCAN", "program": "our DFT code", "energy_above_hull_meV_per_atom": 186, "magnetic_order": "none"}, "run_times": {"this_property": ["Our DFT code, r²SCAN single point with Bader charges (4 atoms, 2,000 k-points): 12 s on 4 vCPUs (AMD EPYC)."]}}